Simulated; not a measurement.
{"formula": "Na4ThS4", "space_group": "C2/m", "property": "refractive index and optical absorption", "method": {"name": "r²SCAN+rVV10 by independent particles, moved to HSE06's gap, without excitons, local fields, phonons or spin–orbit coupling", "program": "dft", "known_error": "In our tests on 54 crystals with direct gaps over 1.2 eV, it missed the refractive index measured below the gap by 3% on average, while Abbe numbers were about a quarter too high, and absorption near the edge was often only half the measured."}, "notes": ["The onsets share the error of HSE06's gap. In our tests on 150 semiconductors to which it gave 1 to 4 eV, HSE06 missed the measured gap by 0.3 eV on average, and was up to about 1 eV too narrow in ionic ones.", "Coordinates of k are in the reciprocal axes of the conventional cell.", "The remaining notes are on the crystal's structure and ground state.", "The gap in r²SCAN+rVV10 is typically 20 to 30% too narrow, by our tests."], "values": {"refractive_index_at_long_wavelengths": 2.01, "electronic_permittivity": 4.05, "refractive_index_at_589_nm": 2.1, "refractive_index_at_589_nm_by_polarisation": {"at 26° from c": 2.04, "along b": 2.13, "at 58° from a": 2.15}, "birefringence_at_long_wavelengths": 0.089, "birefringence_at_589_nm": 0.106, "abbe_number": 14, "onset_of_direct_absorption_at_1_per_μm_eV": 3.61, "onset_above_band_gap_eV": 0.13, "onset_of_direct_absorption_at_10_per_μm_eV": 4.06, "direct_absorption_at_589_nm_per_μm": 0, "efficiency_of_an_ideal_solar_cell_0.5_μm_thick_by_direct_absorption_percent": 0.8}, "structure": {"cell": {"a": 13.54, "b": 4.158, "c": 9.911, "beta": 122.08}, "sites": [["Na", "4i", 0.2035, 0, 0.8183], ["Na", "4i", 0.3622, 0, 0.6089], ["Th", "2a", 0, 0, 0], ["S", "4i", 0.212, 0, 0.2848], ["S", "4i", 0.4207, 0, 0.1134]], "relaxed_in": "r²SCAN+rVV10", "starting_structure": "a calculated one from the Alexandria database"}, "ground_state": {"method": "r²SCAN+rVV10", "program": "dft", "energy_above_hull_meV_per_atom": 49, "magnetic_order": "none"}, "notes_on_the_results": {"notes": ["Every transition is moved up by 0.48 eV, which makes the least direct gap 3.49 eV, as in HSE06. That is also its band gap, to within 0.02 eV.", "The transition across r²SCAN+rVV10's least direct gap, at the zone-boundary point k = (1, 0, −0.5), is weak: its Kane energy 2|p|²/m is 0.01 eV, as a mean over polarisations. The first transition at that point whose mean Kane energy is 1 eV or more lies 0.79 eV higher.", "Some polarisation reaches 1 per μm at 3.56 eV, and at 3.81 eV all of them do, a spread of 0.25 eV. The first polarisation lies at 21° from a and the last at 59° from c, 84° apart.", "Up to 10 eV, the mean ε₂, smoothed by 0.1 eV, has peaks of 5.8 at 4.9 eV, 6.0 at 5.5 eV, 4.4 at 6.9 eV and 4.4 at 8.8 eV."]}, "run_times": {"this_property": ["HSE06 single point with band energies (9 atoms, 54 k-points, bands at 5 k-points): 17 s on 16 vCPUs (Intel Xeon).", "r²SCAN+rVV10 single point with independent-particle optics (9 atoms, 81 k-points, 92 bands, k·p interpolation between the k-points): 58 s on 4 vCPUs (Intel Xeon).", "r²SCAN+rVV10 single point with independent-particle optics (9 atoms, 81 k-points, 1 k-point for the optics, 31 empty bands): 30 s on 4 vCPUs (Intel Xeon).", "Together these used 10 vCPU-minutes."]}}